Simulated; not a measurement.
{"formula": "Cd4MnSeS4", "space_group": "I-4", "property": "magnetic ground state among collinear orders", "method": {"name": "r²SCAN+rVV10", "program": "dft", "known_error": "On insulators without a U in our tests, it told rightly whether a magnet has a net moment or is an antiferromagnet in 124 of 135, missed measured ordered moments by 0.4 μB on average, and gave an order to 9 of 22 that really have none. Its competing phases and elements may have used any of our builds. Put on one zero, their energies agreed within 0.13 meV per atom in nine of ten, but about one magnetic run in fifty ended in another state."}, "notes": ["The moments are spins alone, and a site's is that within a sphere whose radius is about 0.4 of its atom's shortest bond.", "Without a U, the gap in r²SCAN+rVV10 of a compound with moments on an open d shell can be several times too narrow."], "caution": "Some of these results are doubtful; see the notes after them.", "structure": {"cell": {"a": 9.235, "c": 5.836}, "sites": [["Cd", "8g", 0.1044, 0.2923, 0.5109], ["Mn", "2a", 0, 0, 0], ["Se", "2c", 0, 0.5, 0.25], ["S", "8g", 0.0953, 0.8093, 0.761]], "relaxed_in": "r²SCAN+rVV10", "starting_structure": "a calculated one, made by putting other elements into a structure from the Materials Project or the Crystallography Open Database and relaxing it with the learned potential PET-OMat"}, "values": {"magnetic_order": "antiferromagnetic", "kind_of_order_is_decided_in_this_method": true, "net_moment_μB_per_formula_unit": 0.0, "site_moments_μB": {"Mn": [4.2, -4.2]}, "list_of_orders": [{"order": "the ground state's order (spins opposed in none of the Mn–Mn pairs at 5.84 Å and all at 7.15 Å)", "energy_meV_per_magnetic_atom": -3.2}, {"order": "spins opposed in none of the Mn–Mn pairs at 5.84 Å and half at 7.15 Å", "energy_meV_per_magnetic_atom": -2.4}, {"order": "spins opposed in all of the Mn–Mn pairs at 5.84 Å and half at 7.15 Å", "energy_meV_per_magnetic_atom": -2.2}, {"order": "parallel spins", "energy_meV_per_magnetic_atom": 0}]}, "ground_state": {"method": "r²SCAN+rVV10", "program": "dft", "energy_above_hull_meV_per_atom": 13}, "notes_on_the_results": {"notes": ["By their coarse meshes of k-points, the list's energies can be several meV off.", "Spins are parallel out to 5.84 Å, and opposed in all of the Mn–Mn pairs at 7.15 Å and in none at 9.23 Å. The spins form alternating (100) layers, 4.6 Å apart.", "This is the lowest state found from four collinear starts. The list's distances and energies, per Mn, are from rougher runs with fewer k-points, on the structure relaxed from parallel spins. With the full k-points, and relaxed only where that promised a gain, this state lies 2.7 meV per Mn below parallel spins. Relaxing this order promised next to no gain, so its structure is the one to which the parallel start relaxed."]}}